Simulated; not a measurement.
{"formula": "CaNi4O8", "space_group": "R-3m", "property": "electronic permittivity and Born charges", "method": {"name": "HSE06 perturbation theory, with the ions held, on the structure from r²SCAN+U (U = 2.4 eV on Ni), in its magnetic order and averaged over that order's domains", "program": "dft", "known_error": "In our tests of HSE06 on 15 magnetic insulators, beside four in which it gave no value or didn't finish, the electronic permittivity was typically 6% from the measured one, and no crystal's mean error was much over 10%, except in two compounds of Eu, whose values were 20 and 51% too high."}, "notes": ["The indices and the reflectance, at normal incidence, hold well below the gap and above the vibrations, and the polarisability is by Clausius and Mossotti's relation. A single permittivity is a mean over directions, and the single index and the reflectance follow from the mean electronic permittivity. The principal indices are listed lowest first, and the birefringence is their spread.", "Tensors have x along a and y in the plane of a and b, and a Born tensor is that of the atom at its site's listed position, with a row for each direction of the field. An element's sites are numbered in the structure's order.", "The structure's stability wasn't tested in HSE06.", "The remaining notes are on the crystal's structure and ground state.", "In our tests on oxides of divalent Mn or Ni, the gap in r²SCAN with a U was mostly too narrow, by up to 1.8 eV.", "r²SCAN+U can choose the wrong magnetic order, or give one to a crystal that really has none."], "caution": "Some of these results are doubtful; see the notes after them.", "structure": {"cell": {"a": 5.662, "c": 16.746}, "sites": [["Ca", "3a", 0, 0, 0], ["Ni", "3b", 0, 0, 0.5], ["Ni", "9d", 0.5, 0, 0.5], ["O", "6c", 0, 0, 0.2233], ["O", "18h", 0.1557, 0.8443, 0.1073]], "relaxed_in": "r²SCAN+U (U = 2.4 eV on Ni)", "starting_structure": "a calculated one from the Materials Project"}, "values": {"electronic_permittivity": 6.06, "refractive_index": 2.46, "principal_refractive_indices": [1.693, 2.767, 2.767], "birefringence": 1.074, "reflectance_below_the_gap": 0.178, "electronic_polarisability_Å3_per_formula_unit": 23.2, "electronic_permittivity_tensor": [[7.65, 0, 0], [0, 7.65, 0], [0, 0, 2.86]], "born_charges_e": [{"site": "Ca", "mean": 2.44, "tensor": [[1.57, 0, 0], [0, 1.57, 0], [0, 0, 4.18]]}, {"site": "Ni1", "mean": 1.88, "tensor": [[2.52, 0, 0], [0, 2.52, 0], [0, 0, 0.62]]}, {"site": "Ni2", "mean": 3.18, "tensor": [[2.85, 0, 0], [0, 6.06, -1.12], [0, -0.32, 0.64]]}, {"site": "O1", "mean": -1.83, "tensor": [[-2.58, 0, 0], [0, -2.58, 0], [0, 0, -0.33]]}, {"site": "O2", "mean": -1.7, "tensor": [[-1.51, -0.93, -0.05], [-0.93, -2.59, 0.03], [-0.06, 0.04, -1.01]]}]}, "ground_state": {"method": "r²SCAN+U", "program": "dft", "energy_above_hull_meV_per_atom": 24, "magnetic_order": "antiferromagnetic"}, "notes_on_the_results": {"notes": ["Where the gap without exact exchange is narrow or closed, as it is here, HSE06's electronic permittivity can be far off."]}, "run_times": {"this_property": ["HSE06 single point (26 atoms, 30 k-points, spin-polarised): 7.0 min on 16 vCPUs (AMD EPYC).", "HSE06 DFPT permittivity and Born charges with their ground state (26 atoms, 30 k-points, spin-polarised): 57 min on 32 vCPUs (AMD EPYC).", "Together these used 32 vCPU-hours."]}}